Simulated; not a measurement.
{"material": "amorphous Mg₀.₇La₀.₃O₁.₁₅ on GaN", "family": "amorphous insulators on GaN and silicon carbide", "design": {"channel": "GaN", "host": "Mg", "guest": "La", "share": 0.3, "nitrogen": 0}, "what": "one periodic stack of amorphous Mg₀.₇La₀.₃O₁.₁₅ and GaN(0001), with two interfaces", "formula": "Ga120La16Mg38H18N120O71", "method": "Quenched from the melt with the learned potential PET-MAD, and partly relaxed in r²SCAN with the channel's inner planes held. The barriers use this stack's line-up, HSE06 edges for the channel, and dielectric-dependent PBE0 edges for the vibrating glass. The channel is two mirrored halves, whose backs are capped with hydrogen and face each other across a gap.", "check_against_measurements": {"summary": "Barriers for holes were compared with 18 photoemission values from three groups, mostly of simple oxides on GaN. A change of insulator within one group's values was 0.63 eV off, against 1.03 eV for predicting no change, but among the metal oxides alone it was hardly better than predicting no change. Barriers for electrons failed the same check (1.6 eV off, no better than no change), and oxynitrides, the interface's own dipole and the other properties are unchecked.", "properties": {"barrier for holes": {"bar": "missed, with an error in a change of 0.63 eV, where 0.5 was allowed and predicting no change gives 1.03", "least_change_taken_as_resolved": "0.65 eV"}}, "failed": {"barrier for electrons": "an error in a change of 1.63 eV, against a bar of 0.50 and 1.60 for predicting no change"}}, "known_limit": "Against 12 measured cases on GaN and SiC, ten of this method's conduction edges were within about 0.8 eV, as often high as low. MgO's was about 3 eV too low, and that of an oxide of Al and Ti 1.5 eV too high. So a change in the barrier for electrons between insulators was no better than predicting none.", "caveats": ["By our own rule, a cell is partly crystallised if its cations' strongest Bragg peak is over half a perfect crystal's. Glassy ones have 0.15 to 0.4 of it, and some lie between.", "The hybrid's gaps of these glasses can miss those of real films by about 2 eV either way. Silica's is 9.9 eV against a measured 8.9 (Afanas'ev and Stesmans, 2000), and MgO's barriers on GaN are 2.3 eV for holes and 0.1 for electrons, against a measured 1.2 and 2.8 (Supardan and colleagues, 2019)."], "why_null": "On GaN, this method put the conduction edge about 3 eV too low for MgO, and 1.5 eV too high for an oxide of Al and Ti, so it gives no barrier for electrons for insulators like those.", "against_photoemission": "This very pair wasn't compared. In the check's MgO on GaN, the insulator's conduction edge over the channel's valence edge is 2.91 eV below one group's measured value, and the barrier for holes is 1.12 eV above one group's measured value. This design may miss by another amount.", "quench_ps": 13.8, "partly_crystallised": false, "strongest_bragg_peak_of_the_cations": 0.213, "barriers_ev": {"electrons": null, "holes": 0.59}, "r2scan_gap_at_one_k_point_ev": 1.557, "largest_force_left_ev_angstrom": 0.158, "structure_from_learned_potential": {"lattice_angstrom": [[9.567, 5.524, 0.0], [-9.567, 5.524, 0.0], [0.0, 0.0, 46.284]], "sites_fractional": [["Ga", 0.003, 0.5043, 0.6065], ["Ga", 0.1666, 0.8311, 0.5978], ["Ga", 0.0052, 0.004, 0.6079], ["Ga", 0.174, 0.3372, 0.6062], ["Ga", 0.3407, 0.6649, 0.6069], ["Ga", 0.3385, 0.166, 0.6056], ["Ga", 0.5032, 0.4923, 0.6051], ["Ga", 0.6633, 0.8254, 0.6083], ["Ga", 0.4968, 0.9958, 0.6077], ["Ga", 0.675, 0.3341, 0.6058], ["Ga", 0.8329, 0.6648, 0.6088], ["Ga", 0.8303, 0.1603, 0.5944], ["N", 0.1726, 0.6662, 0.5923], ["N", 0.3339, 0.9981, 0.5914], ["N", 0.1706, 0.1677, 0.5924], ["N", 0.3374, 0.4989, 0.5915], ["N", 0.5031, 0.8338, 0.5926], ["N", 0.5054, 0.3273, 0.5911], ["N", 0.6692, 0.6652, 0.5926], ["N", 0.8329, 0.9929, 0.5929], ["N", 0.663, 0.1611, 0.5914], ["N", 0.8384, 0.5036, 0.592], ["N", 1.0, 0.8345, 0.593], ["N", 0.0002, 0.3322, 0.5922], ["Ga", 0.168, 0.6649, 0.5492], ["Ga", 0.3353, 0.0018, 0.549], ["Ga", 0.1674, 0.167, 0.5504], ["Ga", 0.3345, 0.5001, 0.5499], ["Ga", 0.5007, 0.8334, 0.5507], ["Ga", 0.5005, 0.3331, 0.5497], ["Ga", 0.6669, 0.6662, 0.5506], ["Ga", 0.8328, 0.9949, 0.5492], ["Ga", 0.6628, 0.1663, 0.5488], ["Ga", 0.8337, 0.5011, 0.5503], ["Ga", 0.9975, 0.8329, 0.5498], ["Ga", 0.0034, 0.3364, 0.5491], ["N", 0.0, 0.5, 0.5363], ["N", 0.1667, 0.8333, 0.5363], ["N", 0.0, 0.0, 0.5363], ["N", 0.1667, 0.3333, 0.5363], ["N", 0.3333, 0.6667, 0.5363], ["N", 0.3333, 0.1667, 0.5363], ["N", 0.5, 0.5, 0.5363], ["N", 0.6667, 0.8333, 0.5363], ["N", 0.5, 0.0, 0.5363], ["N", 0.6667, 0.3333, 0.5363], ["N", 0.8333, 0.6667, 0.5363], ["N", 0.8333, 0.1667, 0.5363], ["Ga", 0.0, 0.5, 0.494], ["Ga", 0.1667, 0.8333, 0.494], ["Ga", 0.0, 0.0, 0.494], ["Ga", 0.1667, 0.3333, 0.494], ["Ga", 0.3333, 0.6667, 0.494], ["Ga", 0.3333, 0.1667, 0.494], ["Ga", 0.5, 0.5, 0.494], ["Ga", 0.6667, 0.8333, 0.494], ["Ga", 0.5, 0.0, 0.494], ["Ga", 0.6667, 0.3333, 0.494], ["Ga", 0.8333, 0.6667, 0.494], ["Ga", 0.8333, 0.1667, 0.494], ["N", 0.1667, 0.6667, 0.4801], ["N", 0.3333, 1.0, 0.4801], ["N", 0.1667, 0.1667, 0.4801], ["N", 0.3333, 0.5, 0.4801], ["N", 0.5, 0.8333, 0.4801], ["N", 0.5, 0.3333, 0.4801], ["N", 0.6667, 0.6667, 0.4801], ["N", 0.8333, 1.0, 0.4801], ["N", 0.6667, 0.1667, 0.4801], ["N", 0.8333, 0.5, 0.4801], ["N", 0.0, 0.8333, 0.4801], ["N", 1.0, 0.3333, 0.4801], ["Ga", 0.1667, 0.6667, 0.4379], ["Ga", 0.3333, 1.0, 0.4379], ["Ga", 0.1667, 0.1667, 0.4379], ["Ga", 0.3333, 0.5, 0.4379], ["Ga", 0.5, 0.8333, 0.4379], ["Ga", 0.5, 0.3333, 0.4379], ["Ga", 0.6667, 0.6667, 0.4379], ["Ga", 0.8333, 1.0, 0.4379], ["Ga", 0.6667, 0.1667, 0.4379], ["Ga", 0.8333, 0.5, 0.4379], ["Ga", 0.0, 0.8333, 0.4379], ["Ga", 1.0, 0.3333, 0.4379], ["N", 0.0, 0.5, 0.424], ["N", 0.1667, 0.8333, 0.424], ["N", 0.0, 0.0, 0.424], ["N", 0.1667, 0.3333, 0.424], ["N", 0.3333, 0.6667, 0.424], ["N", 0.3333, 0.1667, 0.424], ["N", 0.5, 0.5, 0.424], ["N", 0.6667, 0.8333, 0.424], ["N", 0.5, 0.0, 0.424], ["N", 0.6667, 0.3333, 0.424], ["N", 0.8333, 0.6667, 0.424], ["N", 0.8333, 0.1667, 0.424], ["Ga", 0.0, 0.5, 0.3818], ["Ga", 0.1667, 0.8333, 0.3818], ["Ga", 0.0, 0.0, 0.3818], ["Ga", 0.1667, 0.3333, 0.3818], ["Ga", 0.3333, 0.6667, 0.3818], ["Ga", 0.3333, 0.1667, 0.3818], ["Ga", 0.5, 0.5, 0.3818], ["Ga", 0.6667, 0.8333, 0.3818], ["Ga", 0.5, 0.0, 0.3818], ["Ga", 0.6667, 0.3333, 0.3818], ["Ga", 0.8333, 0.6667, 0.3818], ["Ga", 0.8333, 0.1667, 0.3818], ["N", 0.1667, 0.6667, 0.3679], ["N", 0.3333, 1.0, 0.3679], ["N", 0.1667, 0.1667, 0.3679], ["N", 0.3333, 0.5, 0.3679], ["N", 0.5, 0.8333, 0.3679], ["N", 0.5, 0.3333, 0.3679], ["N", 0.6667, 0.6667, 0.3679], ["N", 0.8333, 1.0, 0.3679], ["N", 0.6667, 0.1667, 0.3679], ["N", 0.8333, 0.5, 0.3679], ["N", 0.0, 0.8333, 0.3679], ["N", 1.0, 0.3333, 0.3679], ["H", 0.3333, 1.0, 0.3459], ["H", 0.1667, 0.1667, 0.3459], ["H", 0.3333, 0.5, 0.3459], ["H", 0.5, 0.8333, 0.3459], ["H", 0.6667, 0.6667, 0.3459], ["H", 0.6667, 0.1667, 0.3459], ["H", 0.8333, 0.5, 0.3459], ["H", 0.0, 0.8333, 0.3459], ["H", 1.0, 0.3333, 0.3459], ["Ga", 0.0097, 0.5031, 0.0012], ["Ga", 0.1711, 0.8365, 0.9989], ["Ga", 0.9985, 0.9981, 0.999], ["Ga", 0.17, 0.3348, 0.0009], ["Ga", 0.3374, 0.6657, 0.9995], ["Ga", 0.3322, 0.1633, 0.9987], ["Ga", 0.4992, 0.4939, 0.9995], ["Ga", 0.6664, 0.8311, 0.0025], ["Ga", 0.5025, 0.9996, 0.0005], ["Ga", 0.6665, 0.3305, 0.0001], ["Ga", 0.8356, 0.6633, 0.9985], ["Ga", 0.8357, 0.1714, 0.0025], ["N", 0.1731, 0.6715, 0.0138], ["N", 0.3349, 0.0007, 0.0138], ["N", 0.1659, 0.1637, 0.0131], ["N", 0.3373, 0.5002, 0.014], ["N", 0.5005, 0.8319, 0.0146], ["N", 0.4987, 0.3289, 0.0136], ["N", 0.6684, 0.6621, 0.0132], ["N", 0.8349, 0.0006, 0.0141], ["N", 0.6672, 0.1668, 0.0149], ["N", 0.8369, 0.4989, 0.013], ["N", 0.0002, 0.8319, 0.0123], ["N", 0.0046, 0.3355, 0.0151], ["Ga", 0.1681, 0.668, 0.056], ["Ga", 0.3334, 0.0003, 0.0559], ["Ga", 0.1668, 0.1661, 0.0557], ["Ga", 0.3342, 0.5005, 0.0561], ["Ga", 0.4995, 0.8331, 0.0565], ["Ga", 0.4995, 0.3324, 0.0559], ["Ga", 0.6669, 0.6653, 0.0559], ["Ga", 0.8342, 0.0002, 0.0564], ["Ga", 0.6663, 0.1666, 0.0567], ["Ga", 0.8337, 0.4999, 0.0558], ["Ga", 0.0001, 0.833, 0.0554], ["Ga", 0.0009, 0.3339, 0.0568], ["N", 0.0, 0.5, 0.0699], ["N", 0.1667, 0.8333, 0.0699], ["N", 0.0, 0.0, 0.0699], ["N", 0.1667, 0.3333, 0.0699], ["N", 0.3333, 0.6667, 0.0699], ["N", 0.3333, 0.1667, 0.0699], ["N", 0.5, 0.5, 0.0699], ["N", 0.6667, 0.8333, 0.0699], ["N", 0.5, 0.0, 0.0699], ["N", 0.6667, 0.3333, 0.0699], ["N", 0.8333, 0.6667, 0.0699], ["N", 0.8333, 0.1667, 0.0699], ["Ga", 0.0, 0.5, 0.1122], ["Ga", 0.1667, 0.8333, 0.1122], ["Ga", 0.0, 0.0, 0.1122], ["Ga", 0.1667, 0.3333, 0.1122], ["Ga", 0.3333, 0.6667, 0.1122], ["Ga", 0.3333, 0.1667, 0.1122], ["Ga", 0.5, 0.5, 0.1122], ["Ga", 0.6667, 0.8333, 0.1122], ["Ga", 0.5, 0.0, 0.1122], ["Ga", 0.6667, 0.3333, 0.1122], ["Ga", 0.8333, 0.6667, 0.1122], ["Ga", 0.8333, 0.1667, 0.1122], ["N", 0.1667, 0.6667, 0.1261], ["N", 0.3333, 1.0, 0.1261], ["N", 0.1667, 0.1667, 0.1261], ["N", 0.3333, 0.5, 0.1261], ["N", 0.5, 0.8333, 0.1261], ["N", 0.5, 0.3333, 0.1261], ["N", 0.6667, 0.6667, 0.1261], ["N", 0.8333, 1.0, 0.1261], ["N", 0.6667, 0.1667, 0.1261], ["N", 0.8333, 0.5, 0.1261], ["N", 0.0, 0.8333, 0.1261], ["N", 1.0, 0.3333, 0.1261], ["Ga", 0.1667, 0.6667, 0.1683], ["Ga", 0.3333, 1.0, 0.1683], ["Ga", 0.1667, 0.1667, 0.1683], ["Ga", 0.3333, 0.5, 0.1683], ["Ga", 0.5, 0.8333, 0.1683], ["Ga", 0.5, 0.3333, 0.1683], ["Ga", 0.6667, 0.6667, 0.1683], ["Ga", 0.8333, 1.0, 0.1683], ["Ga", 0.6667, 0.1667, 0.1683], ["Ga", 0.8333, 0.5, 0.1683], ["Ga", 0.0, 0.8333, 0.1683], ["Ga", 1.0, 0.3333, 0.1683], ["N", 0.0, 0.5, 0.1822], ["N", 0.1667, 0.8333, 0.1822], ["N", 0.0, 0.0, 0.1822], ["N", 0.1667, 0.3333, 0.1822], ["N", 0.3333, 0.6667, 0.1822], ["N", 0.3333, 0.1667, 0.1822], ["N", 0.5, 0.5, 0.1822], ["N", 0.6667, 0.8333, 0.1822], ["N", 0.5, 0.0, 0.1822], ["N", 0.6667, 0.3333, 0.1822], ["N", 0.8333, 0.6667, 0.1822], ["N", 0.8333, 0.1667, 0.1822], ["Ga", 0.0, 0.5, 0.2245], ["Ga", 0.1667, 0.8333, 0.2245], ["Ga", 0.0, 0.0, 0.2245], ["Ga", 0.1667, 0.3333, 0.2245], ["Ga", 0.3333, 0.6667, 0.2245], ["Ga", 0.3333, 0.1667, 0.2245], ["Ga", 0.5, 0.5, 0.2245], ["Ga", 0.6667, 0.8333, 0.2245], ["Ga", 0.5, 0.0, 0.2245], ["Ga", 0.6667, 0.3333, 0.2245], ["Ga", 0.8333, 0.6667, 0.2245], ["Ga", 0.8333, 0.1667, 0.2245], ["N", 0.1667, 0.6667, 0.2383], ["N", 0.3333, 1.0, 0.2383], ["N", 0.1667, 0.1667, 0.2383], ["N", 0.3333, 0.5, 0.2383], ["N", 0.5, 0.8333, 0.2383], ["N", 0.5, 0.3333, 0.2383], ["N", 0.6667, 0.6667, 0.2383], ["N", 0.8333, 1.0, 0.2383], ["N", 0.6667, 0.1667, 0.2383], ["N", 0.8333, 0.5, 0.2383], ["N", 0.0, 0.8333, 0.2383], ["N", 1.0, 0.3333, 0.2383], ["H", 0.3333, 1.0, 0.2603], ["H", 0.1667, 0.1667, 0.2603], ["H", 0.3333, 0.5, 0.2603], ["H", 0.5, 0.8333, 0.2603], ["H", 0.6667, 0.6667, 0.2603], ["H", 0.6667, 0.1667, 0.2603], ["H", 0.8333, 0.5, 0.2603], ["H", 0.0, 0.8333, 0.2603], ["H", 1.0, 0.3333, 0.2603], ["O", 0.0081, 0.9239, 0.7203], ["Mg", 0.5196, 0.741, 0.7226], ["Mg", 0.4969, 0.3062, 0.9398], ["O", 0.9421, 0.1499, 0.7442], ["O", 0.8631, 0.3489, 0.9152], ["Mg", 0.4746, 0.0645, 0.83], ["La", 0.0574, 0.7413, 0.7401], ["O", 0.0859, 0.9964, 0.8379], ["O", 0.8391, 0.1812, 0.9627], ["O", 0.9857, 0.0012, 0.9577], ["La", 0.2366, 0.209, 0.871], ["Mg", 0.7125, 0.8693, 0.8938], ["Mg", 0.5031, 0.6159, 0.6624], ["O", 0.7897, 0.9886, 0.8604], ["O", 0.9302, 0.7237, 0.7828], ["La", 0.9269, 0.2572, 0.6587], ["La", 0.212, 0.5951, 0.6835], ["Mg", 0.4608, 0.9327, 0.7387], ["La", 0.3456, 0.4953, 0.9248], ["Mg", 0.1897, 0.925, 0.8602], ["Mg", 0.8741, 0.8804, 0.8449], ["O", 0.4271, 0.7536, 0.757], ["O", 0.0526, 0.651, 0.9074], ["O", 0.3562, 0.6508, 0.6456], ["O", 0.7133, 0.8744, 0.7195], ["O", 0.0172, 0.5046, 0.6454], ["O", 0.5085, 0.468, 0.6435], ["O", 0.2269, 0.8523, 0.7808], ["O", 0.8463, 0.969, 0.8038], ["O", 0.1304, 0.7445, 0.6895], ["Mg", 0.2708, 0.4665, 0.8366], ["Mg", 0.0333, 0.3618, 0.7385], ["O", 0.3422, 0.1606, 0.6453], ["O", 0.094, 0.746, 0.8379], ["O", 0.7214, 0.6996, 0.8308], ["O", 0.1907, 0.0056, 0.8991], ["Mg", 0.6601, 0.6623, 0.9465], ["Mg", 0.5503, 0.2604, 0.8803], ["O", 0.1069, 0.282, 0.8427], ["La", 0.001, 0.8295, 0.923], ["La", 0.6035, 0.5701, 0.8675], ["O", 0.6954, 0.3292, 0.6445], ["O", 0.6011, 0.3586, 0.7003], ["O", 0.5128, 0.1475, 0.9144], ["La", 0.3996, 0.5309, 0.7744], ["O", 0.5095, 0.001, 0.9612], ["Mg", 0.5148, 0.9996, 0.8893], ["O", 0.4221, 0.2045, 0.8464], ["O", 0.3596, 0.033, 0.7297], ["Mg", 0.5328, 0.2292, 0.7351], ["Mg", 0.7373, 0.6049, 0.7978], ["Mg", 0.7558, 0.331, 0.8372], ["O", 0.0288, 0.5109, 0.9612], ["La", 0.9059, 0.2205, 0.8765], ["Mg", 0.8133, 0.0083, 0.9489], ["Mg", 0.7161, 0.0172, 0.8248], ["Mg", 0.8505, 0.4799, 0.9463], ["O", 0.8216, 0.6462, 0.7135], ["La", 0.2339, 0.6878, 0.871], ["O", 0.085, 0.2391, 0.9096], ["La", 0.8578, 0.8538, 0.6818], ["O", 0.2373, 0.1875, 0.6994], ["O", 0.8268, 0.6472, 0.9571], ["La", 0.3038, 0.9777, 0.6828], ["Mg", 0.6286, 0.5249, 0.7283], ["O", 0.6414, 0.6393, 0.7638], ["La", 0.0141, 0.5563, 0.8058], ["Mg", 0.1083, 0.123, 0.7334], ["Mg", 0.0861, 0.8757, 0.8054], ["Mg", 0.3503, 0.0019, 0.9378], ["Mg", 0.5095, 0.8382, 0.941], ["O", 0.3215, 0.1587, 0.958], ["O", 0.8474, 0.6778, 0.6477], ["O", 0.8356, 0.7911, 0.8881], ["Mg", 0.3526, 0.3634, 0.7181], ["O", 0.1699, 0.3368, 0.9612], ["O", 0.9561, 0.4388, 0.8523], ["O", 0.3275, 0.535, 0.8749], ["O", 0.9921, 0.3899, 0.698], ["Mg", 0.3648, 0.7967, 0.7944], ["O", 0.4716, 0.363, 0.7498], ["La", 0.0309, 0.1764, 0.7983], ["O", 0.4703, 0.9852, 0.6462], ["O", 0.4076, 0.4305, 0.8177], ["Mg", 0.1542, 0.1678, 0.9435], ["O", 0.3432, 0.6659, 0.9593], ["O", 0.4702, 0.564, 0.7039], ["O", 0.7125, 0.4415, 0.8722], ["O", 0.8212, 0.2184, 0.8084], ["O", 0.2137, 0.3696, 0.7444], ["O", 0.5437, 0.9613, 0.8048], ["O", 0.7097, 0.4242, 0.8071], ["O", 0.4792, 0.1562, 0.7888], ["Mg", 0.7688, 0.0778, 0.722], ["Mg", 0.1922, 0.1895, 0.6604], ["Mg", 0.3026, 0.051, 0.7696], ["O", 0.6488, 0.8077, 0.6482], ["Mg", 0.8975, 0.499, 0.8861], ["O", 0.1613, 0.3347, 0.6457], ["O", 0.0346, 0.5273, 0.7555], ["O", 0.5699, 0.6903, 0.9116], ["O", 0.6686, 0.8292, 0.9625], ["O", 0.4359, 0.838, 0.6994], ["Mg", 0.4973, 0.3176, 0.8091], ["La", 0.8324, 0.8651, 0.76], ["La", 0.8415, 0.5076, 0.6796], ["O", 0.2593, 0.6047, 0.8124], ["Mg", 0.1883, 0.6886, 0.9421], ["O", 0.0124, 0.0296, 0.6469], ["O", 0.4393, 0.3579, 0.9021], ["O", 0.1799, 0.8455, 0.9587], ["O", 0.3653, 0.916, 0.8575], ["O", 0.6689, 0.3305, 0.9599], ["Mg", 0.6538, 0.147, 0.7831], ["O", 0.6428, 0.152, 0.8587], ["O", 0.5055, 0.4833, 0.9592], ["Mg", 0.674, 0.1683, 0.9393], ["O", 0.1273, 0.0529, 0.7734], ["Mg", 0.0021, 0.3322, 0.9431], ["Mg", 0.5787, 0.9237, 0.6687], ["Mg", 0.5242, 0.3175, 0.6614], ["O", 0.7644, 0.0723, 0.6797], ["O", 0.6865, 0.0044, 0.9158], ["O", 0.3623, 0.8258, 0.9128], ["O", 0.6368, 0.1191, 0.7412]]}, "structure_after_r2scan": {"lattice_angstrom": [[9.567, 5.524, 0.0], [-9.567, 5.524, 0.0], [0.0, 0.0, 46.284]], "sites_fractional": [["Ga", 0.0021, 0.5082, 0.6068], ["Ga", 0.1669, 0.833, 0.5987], ["Ga", 0.0057, 0.0035, 0.6082], ["Ga", 0.1697, 0.3381, 0.6069], ["Ga", 0.3387, 0.6656, 0.6073], ["Ga", 0.3371, 0.1681, 0.606], ["Ga", 0.5018, 0.4939, 0.6058], ["Ga", 0.6612, 0.827, 0.6087], ["Ga", 0.4936, 0.9965, 0.6082], ["Ga", 0.6742, 0.3358, 0.6065], ["Ga", 0.8313, 0.6671, 0.609], ["Ga", 0.8302, 0.1613, 0.5951], ["N", 0.1722, 0.668, 0.5921], ["N", 0.3327, 0.0007, 0.5914], ["N", 0.1691, 0.1696, 0.5926], ["N", 0.3353, 0.499, 0.5919], ["N", 0.5012, 0.8349, 0.5927], ["N", 0.5049, 0.3295, 0.5915], ["N", 0.667, 0.6667, 0.5927], ["N", 0.833, 0.9939, 0.5932], ["N", 0.6625, 0.1622, 0.5919], ["N", 0.8366, 0.5054, 0.5922], ["N", 0.9995, 0.8345, 0.5928], ["N", 0.9983, 0.3349, 0.5922], ["Ga", 0.1681, 0.6654, 0.5495], ["Ga", 0.3349, 0.002, 0.5493], ["Ga", 0.1674, 0.1674, 0.5507], ["Ga", 0.3342, 0.5, 0.5503], ["Ga", 0.5004, 0.8334, 0.551], ["Ga", 0.5006, 0.3334, 0.5501], ["Ga", 0.6666, 0.6664, 0.5509], ["Ga", 0.8328, 0.9949, 0.5497], ["Ga", 0.6626, 0.1663, 0.5493], ["Ga", 0.8334, 0.5013, 0.5506], ["Ga", 0.9976, 0.8328, 0.5501], ["Ga", 0.0032, 0.3366, 0.5494], ["N", 0.0, 0.5, 0.5363], ["N", 0.1667, 0.8333, 0.5363], ["N", 0.0, 0.0, 0.5363], ["N", 0.1667, 0.3333, 0.5363], ["N", 0.3333, 0.6667, 0.5363], ["N", 0.3333, 0.1667, 0.5363], ["N", 0.5, 0.5, 0.5363], ["N", 0.6667, 0.8333, 0.5363], ["N", 0.5, 0.0, 0.5363], ["N", 0.6667, 0.3333, 0.5363], ["N", 0.8333, 0.6667, 0.5363], ["N", 0.8333, 0.1667, 0.5363], ["Ga", 0.0, 0.5, 0.494], ["Ga", 0.1667, 0.8333, 0.494], ["Ga", 0.0, 0.0, 0.494], ["Ga", 0.1667, 0.3333, 0.494], ["Ga", 0.3333, 0.6667, 0.494], ["Ga", 0.3333, 0.1667, 0.494], ["Ga", 0.5, 0.5, 0.494], ["Ga", 0.6667, 0.8333, 0.494], ["Ga", 0.5, 0.0, 0.494], ["Ga", 0.6667, 0.3333, 0.494], ["Ga", 0.8333, 0.6667, 0.494], ["Ga", 0.8333, 0.1667, 0.494], ["N", 0.1667, 0.6667, 0.4801], ["N", 0.3333, 1.0, 0.4801], ["N", 0.1667, 0.1667, 0.4801], ["N", 0.3333, 0.5, 0.4801], ["N", 0.5, 0.8333, 0.4801], ["N", 0.5, 0.3333, 0.4801], ["N", 0.6667, 0.6667, 0.4801], ["N", 0.8333, 1.0, 0.4801], ["N", 0.6667, 0.1667, 0.4801], ["N", 0.8333, 0.5, 0.4801], ["N", 0.0, 0.8333, 0.4801], ["N", 1.0, 0.3333, 0.4801], ["Ga", 0.1667, 0.6667, 0.4379], ["Ga", 0.3333, 1.0, 0.4379], ["Ga", 0.1667, 0.1667, 0.4379], ["Ga", 0.3333, 0.5, 0.4379], ["Ga", 0.5, 0.8333, 0.4379], ["Ga", 0.5, 0.3333, 0.4379], ["Ga", 0.6667, 0.6667, 0.4379], ["Ga", 0.8333, 1.0, 0.4379], ["Ga", 0.6667, 0.1667, 0.4379], ["Ga", 0.8333, 0.5, 0.4379], ["Ga", 0.0, 0.8333, 0.4379], ["Ga", 1.0, 0.3333, 0.4379], ["N", 0.0, 0.5, 0.424], ["N", 0.1667, 0.8333, 0.424], ["N", 0.0, 0.0, 0.424], ["N", 0.1667, 0.3333, 0.424], ["N", 0.3333, 0.6667, 0.424], ["N", 0.3333, 0.1667, 0.424], ["N", 0.5, 0.5, 0.424], ["N", 0.6667, 0.8333, 0.424], ["N", 0.5, 0.0, 0.424], ["N", 0.6667, 0.3333, 0.424], ["N", 0.8333, 0.6667, 0.424], ["N", 0.8333, 0.1667, 0.424], ["Ga", 0.0, 0.5, 0.3818], ["Ga", 0.1667, 0.8333, 0.3818], ["Ga", 0.0, 0.0, 0.3818], ["Ga", 0.1667, 0.3333, 0.3818], ["Ga", 0.3333, 0.6667, 0.3818], ["Ga", 0.3333, 0.1667, 0.3818], ["Ga", 0.5, 0.5, 0.3818], ["Ga", 0.6667, 0.8333, 0.3818], ["Ga", 0.5, 0.0, 0.3818], ["Ga", 0.6667, 0.3333, 0.3818], ["Ga", 0.8333, 0.6667, 0.3818], ["Ga", 0.8333, 0.1667, 0.3818], ["N", 0.1667, 0.6667, 0.3679], ["N", 0.3333, 1.0, 0.3679], ["N", 0.1667, 0.1667, 0.3679], ["N", 0.3333, 0.5, 0.3679], ["N", 0.5, 0.8333, 0.3679], ["N", 0.5, 0.3333, 0.3679], ["N", 0.6667, 0.6667, 0.3679], ["N", 0.8333, 1.0, 0.3679], ["N", 0.6667, 0.1667, 0.3679], ["N", 0.8333, 0.5, 0.3679], ["N", 0.0, 0.8333, 0.3679], ["N", 1.0, 0.3333, 0.3679], ["H", 0.3333, 1.0, 0.3459], ["H", 0.1667, 0.1667, 0.3459], ["H", 0.3333, 0.5, 0.3459], ["H", 0.5, 0.8333, 0.3459], ["H", 0.6667, 0.6667, 0.3459], ["H", 0.6667, 0.1667, 0.3459], ["H", 0.8333, 0.5, 0.3459], ["H", 0.0, 0.8333, 0.3459], ["H", 1.0, 0.3333, 0.3459], ["Ga", 0.0062, 0.5032, 0.0004], ["Ga", 0.1686, 0.8366, 0.9992], ["Ga", 0.9981, 0.0004, 0.9988], ["Ga", 0.1675, 0.3336, 0.0003], ["Ga", 0.3343, 0.6663, 0.9997], ["Ga", 0.3298, 0.1642, 0.9996], ["Ga", 0.4969, 0.4953, 0.9999], ["Ga", 0.6652, 0.832, 0.0022], ["Ga", 0.5001, 0.9995, 0.0011], ["Ga", 0.6642, 0.3309, 0.0007], ["Ga", 0.8325, 0.6635, 0.9989], ["Ga", 0.8336, 0.1712, 0.0025], ["N", 0.1698, 0.6707, 0.0138], ["N", 0.3328, 0.0006, 0.0142], ["N", 0.1639, 0.1645, 0.0137], ["N", 0.3339, 0.5001, 0.014], ["N", 0.499, 0.8318, 0.0147], ["N", 0.4972, 0.3304, 0.0141], ["N", 0.6664, 0.6632, 0.0136], ["N", 0.8337, 0.0012, 0.0141], ["N", 0.6656, 0.1669, 0.0152], ["N", 0.835, 0.4994, 0.0133], ["N", 0.9982, 0.8329, 0.0125], ["N", 0.0029, 0.3364, 0.0147], ["Ga", 0.1675, 0.6677, 0.0558], ["Ga", 0.3331, 0.0002, 0.0559], ["Ga", 0.1663, 0.1663, 0.0557], ["Ga", 0.3336, 0.5003, 0.0559], ["Ga", 0.4994, 0.833, 0.0563], ["Ga", 0.4993, 0.3327, 0.0559], ["Ga", 0.6667, 0.6656, 0.0558], ["Ga", 0.834, 0.0003, 0.0561], ["Ga", 0.6662, 0.1667, 0.0566], ["Ga", 0.8337, 0.5001, 0.0556], ["Ga", 0.9998, 0.8333, 0.0552], ["Ga", 0.001, 0.3342, 0.0564], ["N", 0.0, 0.5, 0.0699], ["N", 0.1667, 0.8333, 0.0699], ["N", 0.0, 0.0, 0.0699], ["N", 0.1667, 0.3333, 0.0699], ["N", 0.3333, 0.6667, 0.0699], ["N", 0.3333, 0.1667, 0.0699], ["N", 0.5, 0.5, 0.0699], ["N", 0.6667, 0.8333, 0.0699], ["N", 0.5, 0.0, 0.0699], ["N", 0.6667, 0.3333, 0.0699], ["N", 0.8333, 0.6667, 0.0699], ["N", 0.8333, 0.1667, 0.0699], ["Ga", 0.0, 0.5, 0.1122], ["Ga", 0.1667, 0.8333, 0.1122], ["Ga", 0.0, 0.0, 0.1122], ["Ga", 0.1667, 0.3333, 0.1122], ["Ga", 0.3333, 0.6667, 0.1122], ["Ga", 0.3333, 0.1667, 0.1122], ["Ga", 0.5, 0.5, 0.1122], ["Ga", 0.6667, 0.8333, 0.1122], ["Ga", 0.5, 0.0, 0.1122], ["Ga", 0.6667, 0.3333, 0.1122], ["Ga", 0.8333, 0.6667, 0.1122], ["Ga", 0.8333, 0.1667, 0.1122], ["N", 0.1667, 0.6667, 0.1261], ["N", 0.3333, 1.0, 0.1261], ["N", 0.1667, 0.1667, 0.1261], ["N", 0.3333, 0.5, 0.1261], ["N", 0.5, 0.8333, 0.1261], ["N", 0.5, 0.3333, 0.1261], ["N", 0.6667, 0.6667, 0.1261], ["N", 0.8333, 1.0, 0.1261], ["N", 0.6667, 0.1667, 0.1261], ["N", 0.8333, 0.5, 0.1261], ["N", 0.0, 0.8333, 0.1261], ["N", 1.0, 0.3333, 0.1261], ["Ga", 0.1667, 0.6667, 0.1683], ["Ga", 0.3333, 1.0, 0.1683], ["Ga", 0.1667, 0.1667, 0.1683], ["Ga", 0.3333, 0.5, 0.1683], ["Ga", 0.5, 0.8333, 0.1683], ["Ga", 0.5, 0.3333, 0.1683], ["Ga", 0.6667, 0.6667, 0.1683], ["Ga", 0.8333, 1.0, 0.1683], ["Ga", 0.6667, 0.1667, 0.1683], ["Ga", 0.8333, 0.5, 0.1683], ["Ga", 0.0, 0.8333, 0.1683], ["Ga", 1.0, 0.3333, 0.1683], ["N", 0.0, 0.5, 0.1822], ["N", 0.1667, 0.8333, 0.1822], ["N", 0.0, 0.0, 0.1822], ["N", 0.1667, 0.3333, 0.1822], ["N", 0.3333, 0.6667, 0.1822], ["N", 0.3333, 0.1667, 0.1822], ["N", 0.5, 0.5, 0.1822], ["N", 0.6667, 0.8333, 0.1822], ["N", 0.5, 0.0, 0.1822], ["N", 0.6667, 0.3333, 0.1822], ["N", 0.8333, 0.6667, 0.1822], ["N", 0.8333, 0.1667, 0.1822], ["Ga", 0.0, 0.5, 0.2245], ["Ga", 0.1667, 0.8333, 0.2245], ["Ga", 0.0, 0.0, 0.2245], ["Ga", 0.1667, 0.3333, 0.2245], ["Ga", 0.3333, 0.6667, 0.2245], ["Ga", 0.3333, 0.1667, 0.2245], ["Ga", 0.5, 0.5, 0.2245], ["Ga", 0.6667, 0.8333, 0.2245], ["Ga", 0.5, 0.0, 0.2245], ["Ga", 0.6667, 0.3333, 0.2245], ["Ga", 0.8333, 0.6667, 0.2245], ["Ga", 0.8333, 0.1667, 0.2245], ["N", 0.1667, 0.6667, 0.2383], ["N", 0.3333, 1.0, 0.2383], ["N", 0.1667, 0.1667, 0.2383], ["N", 0.3333, 0.5, 0.2383], ["N", 0.5, 0.8333, 0.2383], ["N", 0.5, 0.3333, 0.2383], ["N", 0.6667, 0.6667, 0.2383], ["N", 0.8333, 1.0, 0.2383], ["N", 0.6667, 0.1667, 0.2383], ["N", 0.8333, 0.5, 0.2383], ["N", 0.0, 0.8333, 0.2383], ["N", 1.0, 0.3333, 0.2383], ["H", 0.3333, 1.0, 0.2603], ["H", 0.1667, 0.1667, 0.2603], ["H", 0.3333, 0.5, 0.2603], ["H", 0.5, 0.8333, 0.2603], ["H", 0.6667, 0.6667, 0.2603], ["H", 0.6667, 0.1667, 0.2603], ["H", 0.8333, 0.5, 0.2603], ["H", 0.0, 0.8333, 0.2603], ["H", 1.0, 0.3333, 0.2603], ["O", 0.0061, 0.9367, 0.7192], ["Mg", 0.5114, 0.7477, 0.7231], ["Mg", 0.4912, 0.3109, 0.9408], ["O", 0.9322, 0.1579, 0.7443], ["O", 0.8577, 0.3476, 0.9151], ["Mg", 0.4604, 0.0808, 0.8329], ["La", 0.0516, 0.75, 0.7415], ["O", 0.0751, 0.0056, 0.8393], ["O", 0.8335, 0.1792, 0.9629], ["O", 0.9847, 0.0043, 0.958], ["La", 0.2282, 0.2205, 0.8703], ["Mg", 0.6984, 0.8703, 0.8931], ["Mg", 0.4984, 0.6207, 0.6627], ["O", 0.7666, 0.9887, 0.8595], ["O", 0.9184, 0.7333, 0.7845], ["La", 0.9111, 0.2693, 0.6591], ["La", 0.206, 0.5998, 0.6842], ["Mg", 0.4428, 0.9341, 0.7372], ["La", 0.3308, 0.4954, 0.9254], ["Mg", 0.156, 0.921, 0.8649], ["Mg", 0.8608, 0.8847, 0.8462], ["O", 0.4149, 0.7629, 0.7572], ["O", 0.0578, 0.6615, 0.9052], ["O", 0.3493, 0.65, 0.6459], ["O", 0.7033, 0.8824, 0.7187], ["O", 0.0164, 0.5175, 0.6456], ["O", 0.507, 0.4732, 0.6443], ["O", 0.2153, 0.8625, 0.7815], ["O", 0.8384, 0.9653, 0.8033], ["O", 0.1165, 0.7436, 0.6908], ["Mg", 0.2461, 0.4668, 0.836], ["Mg", 0.0198, 0.3702, 0.739], ["O", 0.3399, 0.1678, 0.6457], ["O", 0.0773, 0.7533, 0.8394], ["O", 0.6971, 0.7035, 0.834], ["O", 0.1698, 0.0219, 0.9029], ["Mg", 0.653, 0.6595, 0.9454], ["Mg", 0.558, 0.2779, 0.884], ["O", 0.0817, 0.286, 0.8435], ["La", 0.9878, 0.8261, 0.9249], ["La", 0.587, 0.5651, 0.8704], ["O", 0.6961, 0.3322, 0.6452], ["O", 0.6023, 0.3697, 0.7006], ["O", 0.5049, 0.1516, 0.9162], ["La", 0.3835, 0.5358, 0.7735], ["O", 0.5039, 0.9996, 0.962], ["Mg", 0.5056, 0.0095, 0.8902], ["O", 0.4433, 0.2574, 0.8495], ["O", 0.3456, 0.0381, 0.7296], ["Mg", 0.5231, 0.2358, 0.7336], ["Mg", 0.7246, 0.6221, 0.7999], ["Mg", 0.7419, 0.3153, 0.8319], ["O", 0.0188, 0.5112, 0.9603], ["La", 0.8879, 0.22, 0.8767], ["Mg", 0.8124, 0.0097, 0.9476], ["Mg", 0.7, 0.0029, 0.8225], ["Mg", 0.8339, 0.4753, 0.9444], ["O", 0.8126, 0.6591, 0.7148], ["La", 0.2393, 0.7053, 0.87], ["O", 0.0725, 0.2459, 0.9092], ["La", 0.8503, 0.8605, 0.6819], ["O", 0.2335, 0.1953, 0.6994], ["O", 0.8193, 0.6461, 0.9581], ["La", 0.2827, 0.9795, 0.683], ["Mg", 0.6206, 0.5329, 0.7292], ["O", 0.6282, 0.6479, 0.7647], ["La", 0.9977, 0.5697, 0.8076], ["Mg", 0.101, 0.1346, 0.7331], ["Mg", 0.0777, 0.8885, 0.8066], ["Mg", 0.346, 0.0068, 0.9398], ["Mg", 0.5054, 0.8401, 0.9409], ["O", 0.3188, 0.1587, 0.9597], ["O", 0.8413, 0.6842, 0.6478], ["O", 0.8389, 0.8138, 0.8894], ["Mg", 0.3446, 0.3724, 0.7174], ["O", 0.1633, 0.3303, 0.9608], ["O", 0.9214, 0.4366, 0.8513], ["O", 0.3225, 0.5375, 0.8735], ["O", 0.9783, 0.4002, 0.6987], ["Mg", 0.3484, 0.8018, 0.7944], ["O", 0.4609, 0.3668, 0.7491], ["La", 0.0207, 0.1808, 0.7991], ["O", 0.4586, 0.9847, 0.6463], ["O", 0.35, 0.4027, 0.8128], ["Mg", 0.1557, 0.1627, 0.9392], ["O", 0.3371, 0.6692, 0.9597], ["O", 0.4638, 0.5723, 0.7041], ["O", 0.7029, 0.4741, 0.8955], ["O", 0.797, 0.2063, 0.8062], ["O", 0.2041, 0.3847, 0.7414], ["O", 0.5204, 0.96, 0.8083], ["O", 0.6965, 0.4427, 0.8116], ["O", 0.4658, 0.1626, 0.7917], ["Mg", 0.7581, 0.0848, 0.7221], ["Mg", 0.1859, 0.193, 0.6605], ["Mg", 0.2935, 0.0623, 0.7699], ["O", 0.6425, 0.8134, 0.6485], ["Mg", 0.8885, 0.5049, 0.8871], ["O", 0.145, 0.3306, 0.6459], ["O", 0.0211, 0.5353, 0.7564], ["O", 0.5609, 0.6907, 0.9115], ["O", 0.6671, 0.8302, 0.9623], ["O", 0.4224, 0.8391, 0.6992], ["Mg", 0.4843, 0.3309, 0.8092], ["La", 0.8289, 0.873, 0.7586], ["La", 0.8401, 0.5228, 0.6811], ["O", 0.244, 0.6152, 0.8138], ["Mg", 0.1827, 0.6912, 0.9412], ["O", 0.0184, 0.0205, 0.6473], ["O", 0.4029, 0.3477, 0.9062], ["O", 0.1754, 0.8458, 0.9593], ["O", 0.3445, 0.942, 0.8609], ["O", 0.6617, 0.3279, 0.9611], ["Mg", 0.6242, 0.1307, 0.7829], ["O", 0.6325, 0.17, 0.8607], ["O", 0.4989, 0.4864, 0.96], ["Mg", 0.6666, 0.1671, 0.9402], ["O", 0.1169, 0.0604, 0.7733], ["Mg", 0.9953, 0.3294, 0.9424], ["Mg", 0.569, 0.9278, 0.6692], ["Mg", 0.5239, 0.3223, 0.6618], ["O", 0.7548, 0.0811, 0.6797], ["O", 0.6783, 0.0067, 0.9161], ["O", 0.3603, 0.8283, 0.9125], ["O", 0.6183, 0.1173, 0.7411]]}, "definitions": "The barrier for holes is the channel's valence edge less the insulator's, and that for electrons is the insulator's conduction edge less the channel's. By our own rule, the glass's valence edge passes over one filled level for every 20 anions, which in oxides usually puts it 0.2 to 0.7 eV under the highest, and with nitrogen can put it further. Its conduction edge passes over up to as many empty levels that are spread over fewer than ten atoms.", "run_times": ["r²SCAN and HSE06 on the channel's crystal (4 atoms): 11 s on 16 vCPUs (Intel Xeon).", "melt, quench and vibrations of the glass with PET-MAD, 6 runs (114 atoms): 1,351 to 1,488 s each on 4 vCPUs (Intel Xeon).", "r²SCAN relaxation of the glass in the DFT code, 6 runs (114 atoms): 117 to 315 s each on 16 vCPUs (AMD EPYC, Intel Xeon).", "levels of the glass in the DFT code, once with HSE06 and twice with dielectric-dependent PBE0, 6 runs (114 atoms): 293 to 577 s each on 16 vCPUs (AMD EPYC, Intel Xeon).", "melt and quench of the insulator on the channel with PET-MAD, 10 runs (293 atoms): 881 to 1,518 s each on 16 vCPUs (AMD EPYC, Intel Xeon).", "r²SCAN relaxation of the stack in the DFT code, 10 runs (383 atoms): 364 to 994 s each on 16 vCPUs (AMD EPYC, Intel Xeon)."]}